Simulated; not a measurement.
{"formula": "BaSiN2", "space_group": "Cmce", "property": "point defect", "of": {"defect": "K on Ba's site"}, "method": {"name": "DD-RSH-CAM supercell at one k-point, with the atoms held where r²SCAN left them after a search in PBEsol, and corrected for its size", "program": "VASP 6.6.1, with our DFT code for the band gap and the permittivities, and pydefect 0.10.1 for the correction", "known_error": "Four deep acceptors' levels were 0.4 to 1.2 eV deeper than measured."}, "notes": ["Charges from +1 to −1 were calculated, in a supercell of 64 atoms whose images lie 9.9 Å apart. There, at one mean-value k-point, away from Γ, VASP relaxed eight defect structures with PBEsol, and then, with r²SCAN, the best at each charge that the defect held. A relaxation stops, often at its first step in the second functional, once it is predicted to gain under 4 meV more in the first or 8 meV in the second, and that gain is counted. One that runs out of steps may have up to 50 meV left. The size correction (after Kumagai and Oba) uses a static permittivity of 14.2 to 15.8 by axis.", "Only the nearest neighbours are listed, so longer bonds may be left out.", "The remaining notes are on the crystal's structure and ground state.", "The gap in r²SCAN is typically 20 to 30% too narrow, by our tests."], "values": {"host_band_gap_eV": 4.79, "stable_charges": [0, -1], "further_charges_may_be_stable": true, "transition_levels": [{"charges": "0/-1", "above_valence_band_eV": 0.61, "below_conduction_band_eV": 4.18}]}, "structure": {"cell": {"a": 5.612, "b": 11.447, "c": 7.594}, "sites": [["Ba", "8f", 0, 0.1639, 0.0639], ["Si", "8f", 0, 0.0487, 0.6402], ["N", "8e", 0.25, 0.4045, 0.25], ["N", "8f", 0, 0.1012, 0.4201]], "relaxed_in": "r²SCAN", "starting_structure": "a measured one from the Crystallography Open Database"}, "ground_state": {"method": "r²SCAN", "program": "our DFT code", "energy_above_hull_meV_per_atom": 0, "magnetic_order": "none"}, "notes_on_the_results": {"notes": ["VASP then ran DD-RSH-CAM on three of the defect's structures and on the perfect cell, with the atoms held. Those are the states that were stable in r²SCAN or might become so, and the hybrid hasn't tested any other charge. The valence-band top is the perfect cell's highest level, moved by r²SCAN's step from its k-point to the true top, and the gap of 4.8 eV is DD-RSH-CAM's by our DFT code. DD-RSH-CAM's share of exact exchange falls from 100% at short range to 20% at long range, which is the inverse of the crystal's electronic permittivity, and is half way between at 0.3 Å.", "As the Fermi level rises through the gap, the defect's charge goes from 0 to −1. (0/−1) lies 0.61 eV above the valence-band top and 4.18 eV below the conduction-band bottom. No positive state was found to be stable in the gap (but no starting structure put a second hole into the first one's distortion).", "Counting from the valence-band top, the study from r²SCAN's energies, in HSE06's gap of 4.1 eV, has (0/−1) at 0.36 eV. That puts (0/−1) 3.76 eV below HSE06's conduction-band bottom. That study's energy at a charge of 0 isn't plain r²SCAN's, whose self-interaction tends to spread a carrier. The trapped hole's energy is taken from its orbital, as calculated in the same structure without that carrier.", "At a charge of −1, it has 8 N at 2.79 to 3.46 Å and 2 Si at 3.25 to 3.39 Å, where Ba had 8 N at 2.80 to 3.40 Å and 2 Si at 3.31 to 3.34 Å. At a charge of 0, with one unpaired electron and 46% of the atoms' spin on one N, it has 8 N at 2.72 to 3.44 Å and 2 Si at 3.25 to 3.33 Å, where Ba had 8 N at 2.80 to 3.40 Å and 2 Si at 3.31 to 3.34 Å.", "With self-interaction taken out, the study in r²SCAN traps a hole 0.36 eV from the valence-band top, at a charge of 0. Methods can differ by half an eV or more on such a carrier, even on one structure."]}, "run_times": {"this_property": ["Our DFT code, r²SCAN DFPT permittivity and Born charges with their ground state (16 atoms, 45 k-points, further k-points of its own for the field's response): 13 s on 16 vCPUs (AMD EPYC).", "Our DFT code, RPA@r²SCAN dielectric matrix at one q-point with its ground state (16 atoms, 3 k-points, 1,017 empty bands, 150 eV screening cutoff): 18 s on 16 vCPUs (AMD EPYC).", "Our DFT code, DD-RSH-CAM single point (16 atoms, 32 k-points): 37 s on 16 vCPUs (AMD EPYC).", "Our DFT code, DD-RSH-CAM's screened stand-in single point with band energies (16 atoms, 32 k-points, bands at 4 k-points): 79 s on 16 vCPUs (AMD EPYC).", "Our DFT code, r²SCAN single point (16 atoms, 45 k-points): 7 s on 4 vCPUs (AMD EPYC).", "Our DFT code, HSE06 single point with band energies (16 atoms, 32 k-points, bands at 4 k-points): 44 s on 16 vCPUs (AMD EPYC).", "Our DFT code, r²SCAN single point with band energies (16 atoms, 90 k-points, bands at 4 k-points): 12 s on 4 vCPUs (AMD EPYC).", "Our DFT code, r²SCAN DFPT Γ-point phonons, permittivity and Born charges with their ground state (16 atoms, 45 k-points, further k-points of its own for the field's response): 33 s on 16 vCPUs (AMD EPYC).", "pydefect, finite-size charge corrections, 16 runs: 2 to 4 s each on 4 vCPUs (AMD EPYC), summing to 44 s.", "Its runs, timed or not, include those on the perfect crystal, and the semilocal search for the defect's structures."]}}